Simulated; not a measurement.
{"formula": "Sr8In2Si", "space_group": "Immm", "property": "electric field gradients and quadrupole couplings", "method": {"name": "r²SCAN", "program": "dft", "known_error": "These runs use the DFT code's usual PAW data, as the ground state did."}, "notes": ["The gradients are for atoms at rest. Vzz is the tensor's principal value of largest size. A coupling is the size of eQVzz/h, for the isotope's tabulated quadrupole moment Q (Stone, IAEA, INDC(NDS)-0833, 2021). A site's number counts its element's sites in the structure's order.", "Spin–orbit coupling is left out, which can move the gradients at and beside In. In our tests it moved some heavy elements' by next to nothing, and Bi's in Bi₂Se₃ by over half.", "The gradients are those of the magnetic state, whose order, uneven filling of the orbitals or slight distortion can give a site a gradient or an asymmetry that the structure's symmetry forbids. Where it makes a site's atoms differ, the largest is given. An NQR line leaves out the hyperfine field of that order, which would split it."], "caution": "Some of these results are doubtful; see the notes after them.", "structure": {"cell": {"a": 5.817, "b": 7.836, "c": 18.714}, "sites": [["Sr", "4g", 0, 0.2451, 0], ["Sr", "4i", 0, 0, 0.2051], ["Sr", "8l", 0, 0.2389, 0.371], ["In", "4j", 0.5, 0, 0.321], ["Si", "2b", 0, 0.5, 0.5]], "relaxed_in": "r²SCAN", "starting_structure": "a calculated one from the Alexandria database"}, "values": {"sites": {"Sr1": {"Vzz_1e21_V_per_m2": -1.26, "asymmetry": 0.02, "isotope": "87Sr", "quadrupole_coupling_size_MHz": 9.32, "highest_NQR_line_MHz": 1.55}, "Sr2": {"Vzz_1e21_V_per_m2": 1.39, "asymmetry": 0.8, "isotope": "87Sr", "quadrupole_coupling_size_MHz": 10.2, "highest_NQR_line_MHz": 1.61}, "Sr3": {"Vzz_1e21_V_per_m2": 4.64, "asymmetry": 0.88, "isotope": "87Sr", "quadrupole_coupling_size_MHz": 34.2, "highest_NQR_line_MHz": 5.33}, "In": {"Vzz_1e21_V_per_m2": -9.41, "asymmetry": 0.41, "Vzz_axis": "along a", "isotope": "115In", "quadrupole_coupling_size_MHz": 176, "highest_NQR_line_MHz": 28.9}, "Si": {"Vzz_1e21_V_per_m2": -2.84, "asymmetry": 0.79}}}, "ground_state": {"method": "r²SCAN", "program": "dft", "energy_above_hull_meV_per_atom": 94, "magnetic_order": "ferromagnetic", "kind_of_order_is_decided_in_this_method": false}, "notes_on_the_results": {"notes": ["At Sr1, Sr2, Sr3 and Si, a coarser mesh of k-points may change the gradient by up to a quarter, or by 0.04 × 10²¹ V/m² where it is small.", "Where the asymmetry is near 1, Vzz's sign and axis say little.", "The remaining notes are on the crystal's structure and ground state.", "The magnetic order is undecided, since a rougher run with opposed spins, which are slight within the atomic spheres, ended near or below parallel spins and wasn't followed up. DFT often gives a metal weak moments that the real one lacks, so this one's may not be real."]}, "run_times": {"this_property": ["r²SCAN single point with electric field gradients (11 atoms, 480 k-points, spin-polarised): 77 s on 16 vCPUs (Intel Xeon).", "r²SCAN single point with electric field gradients on a coarser k-mesh as a check (11 atoms, 240 k-points, spin-polarised): 69 s on 4 vCPUs (Intel Xeon).", "Together these used 25 vCPU-minutes."]}}